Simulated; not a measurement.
{"series": "On amorphous HfO₂ with 6.7 F per nm², SiL₄ hands one L to one Hf atom, and leaves with one of the surface's halogen atoms", "what_changes": "the ligand L", "about": "These values are gathered from the members' own records, and the series may have further members that aren't given here. A pair of members is compared in the methods that have both. The methods disagree on it if two put it in opposite orders, each by more than any stated margin, and it's otherwise too close to tell if one is within that margin. Signs are counted likewise. A percentage is null where the mean size is within the margin. Agreement between methods doesn't show that they're right.", "quantities": [{"quantity": "the barrier from the lowest earlier minimum on the surface to the saddle, in eV", "methods_and_checks": ["A model of a step in thermal atomic layer etching. Materials and reagents are varied systematically, so this pair needn't be a known or workable etch. A star marks what is bound to the surface. Each gas is the one written molecule, though some would condense or form dimers, as those of Al and Ga do strongly. Plane-wave PAW DFT on slabs in the DFT code, with no zero-point terms. A learned potential proposed the structures, r²SCAN+rVV10 converged them, and any other method is a single point on those. This sort missed our check against the temperatures at which chlorosilanes begin to exchange Cl for F on fluoride powders, which tests only an order. Over 14 cases, the path's highest point over the free reagent in r²SCAN+rVV10 put 16 of 22 like pairs (73%) in the measured order, where the mark was 75% and chance gives 50%. No other reagent or sort of surface was tested. Si(CH₃)₄, which doesn't react, lay above SiCl₄ on 5 of the 5 fluorides that have both values, where the mark was 5 of 6. No single step's measured barrier was found. RPBE has no dispersion term, so can put a state that dispersion binds, as it does a large adsorbed molecule, far too high. The methods' agreement is therefore also counted without it. A search with twice the effort and another seed led DFT to a highest saddle or a product over 0.1 eV lower in 8 of 28 repeated cases (by up to 1.19 eV), and to another sort of outcome in 3. On bare oxides alone, it found a lower one in 4 of 7. "], "members": [{"member": "Br", "note": "F* + SiBr₄ → Br* + SiFBr₃. Si goes to a terminal F of the same Hf atom. No path was converged up to one of its minima, so a higher saddle may lie there. The whole face can rebuild to a lower form. Its starting surface lies 0.2 eV above its lowest form. Its own record lists a doubt. It counts from the gas bound at another site.", "r²SCAN+rVV10": 0.84, "HSE06-D3(BJ)": 0.94, "rev-vdW-DF2": 0.85, "RPBE": 0.76, "ωB97M-V": 0.86}, {"member": "CH₃", "note": "F* + Si(CH₃)₄ → CH₃* + SiF(CH₃)₃. Si goes to a terminal F of the same Hf atom. The whole face can rebuild to a lower form. Its starting surface lies 0.2 eV above its lowest form. Its own record lists a doubt.", "r²SCAN+rVV10": 1.95, "HSE06-D3(BJ)": 2.16, "rev-vdW-DF2": 1.96, "RPBE": 2.07, "ωB97M-V": 1.95}, {"member": "Cl", "note": "F* + SiCl₄ → Cl* + SiFCl₃. Si goes to a terminal F of the same Hf atom. The whole face can rebuild to a lower form. Its starting surface lies 0.2 eV above its lowest form. Its own record lists a doubt. It counts from the gas bound at another site.", "r²SCAN+rVV10": 0.88, "HSE06-D3(BJ)": 1.05, "rev-vdW-DF2": 0.9, "RPBE": 0.73, "ωB97M-V": 0.95}], "agreement": {"margin": 0.03, "all methods but RPBE": {"on_each_member's_sign": {"agree": 3, "disagree": 0}, "on_each_pair's_order": {"agree": 3, "disagree": 0}}, "all methods": {"on_each_member's_sign": {"agree": 3, "disagree": 0}, "on_each_pair's_order": {"agree": 2, "disagree": 0, "too_close_to_tell": 1}}, "HSE06-D3(BJ) against r²SCAN+rVV10": {"on_each_member's_sign": {"agree": 3, "disagree": 0}, "on_each_pair's_order": {"agree": 3, "disagree": 0}, "mean_difference": 0.16, "mean_absolute_difference_as_percent_of_the_mean_size": 13.1, "mean_absolute_difference_in_changes_between_members_as_percent_of_their_mean_size": 9.9}, "rev-vdW-DF2 against r²SCAN+rVV10": {"on_each_member's_sign": {"agree": 3, "disagree": 0}, "on_each_pair's_order": {"agree": 3, "disagree": 0}, "mean_difference": 0.0133, "mean_absolute_difference_as_percent_of_the_mean_size": 1.1, "mean_absolute_difference_in_changes_between_members_as_percent_of_their_mean_size": 0.9}, "ωB97M-V against r²SCAN+rVV10": {"on_each_member's_sign": {"agree": 3, "disagree": 0}, "on_each_pair's_order": {"agree": 3, "disagree": 0}, "mean_difference": 0.03, "mean_absolute_difference_as_percent_of_the_mean_size": 2.5, "mean_absolute_difference_in_changes_between_members_as_percent_of_their_mean_size": 6.3}, "RPBE against r²SCAN+rVV10": {"on_each_member's_sign": {"agree": 3, "disagree": 0}, "on_each_pair's_order": {"agree": 2, "disagree": 0, "too_close_to_tell": 1}, "mean_difference": -0.0367, "mean_absolute_difference_as_percent_of_the_mean_size": 9.5, "mean_absolute_difference_in_changes_between_members_as_percent_of_their_mean_size": 24.3}}}, {"quantity": "the largest rise on the whole way from the reactants to the products, any desorption included, in eV", "methods_and_checks": ["A model of a step in thermal atomic layer etching. Materials and reagents are varied systematically, so this pair needn't be a known or workable etch. A star marks what is bound to the surface. Each gas is the one written molecule, though some would condense or form dimers, as those of Al and Ga do strongly. Plane-wave PAW DFT on slabs in the DFT code, with no zero-point terms. A learned potential proposed the structures, r²SCAN+rVV10 converged them, and any other method is a single point on those. This sort missed our check against the temperatures at which chlorosilanes begin to exchange Cl for F on fluoride powders, which tests only an order. Over 14 cases, the path's highest point over the free reagent in r²SCAN+rVV10 put 16 of 22 like pairs (73%) in the measured order, where the mark was 75% and chance gives 50%. No other reagent or sort of surface was tested. Si(CH₃)₄, which doesn't react, lay above SiCl₄ on 5 of the 5 fluorides that have both values, where the mark was 5 of 6. No single step's measured barrier was found. RPBE has no dispersion term, so can put a state that dispersion binds, as it does a large adsorbed molecule, far too high. The methods' agreement is therefore also counted without it. A search with twice the effort and another seed led DFT to a highest saddle or a product over 0.1 eV lower in 8 of 28 repeated cases (by up to 1.19 eV), and to another sort of outcome in 3. On bare oxides alone, it found a lower one in 4 of 7. "], "members": [{"member": "Br", "note": "F* + SiBr₄ → Br* + SiFBr₃. Si goes to a terminal F of the same Hf atom. No path was converged up to one of its minima, so a higher saddle may lie there. The whole face can rebuild to a lower form. Its starting surface lies 0.2 eV above its lowest form. Its own record lists a doubt. It counts from the gas bound at another site.", "r²SCAN+rVV10": 0.84, "HSE06-D3(BJ)": 0.94, "rev-vdW-DF2": 0.85, "RPBE": 1.13, "ωB97M-V": 0.86}, {"member": "CH₃", "note": "F* + Si(CH₃)₄ → CH₃* + SiF(CH₃)₃. Si goes to a terminal F of the same Hf atom. The whole face can rebuild to a lower form. Its starting surface lies 0.2 eV above its lowest form. Its own record lists a doubt.", "r²SCAN+rVV10": 1.95, "HSE06-D3(BJ)": 2.16, "rev-vdW-DF2": 1.96, "RPBE": 2.35, "ωB97M-V": 1.95}, {"member": "Cl", "note": "F* + SiCl₄ → Cl* + SiFCl₃. Si goes to a terminal F of the same Hf atom. The whole face can rebuild to a lower form. Its starting surface lies 0.2 eV above its lowest form. Its own record lists a doubt. It counts from the gas bound at another site.", "r²SCAN+rVV10": 0.88, "HSE06-D3(BJ)": 1.05, "rev-vdW-DF2": 0.9, "RPBE": 1.06, "ωB97M-V": 0.95}], "agreement": {"margin": 0.03, "all methods but RPBE": {"on_each_member's_sign": {"agree": 3, "disagree": 0}, "on_each_pair's_order": {"agree": 3, "disagree": 0}}, "all methods": {"on_each_member's_sign": {"agree": 3, "disagree": 0}, "on_each_pair's_order": {"agree": 2, "disagree": 1}}, "HSE06-D3(BJ) against r²SCAN+rVV10": {"on_each_member's_sign": {"agree": 3, "disagree": 0}, "on_each_pair's_order": {"agree": 3, "disagree": 0}, "mean_difference": 0.16, "mean_absolute_difference_as_percent_of_the_mean_size": 13.1, "mean_absolute_difference_in_changes_between_members_as_percent_of_their_mean_size": 9.9}, "rev-vdW-DF2 against r²SCAN+rVV10": {"on_each_member's_sign": {"agree": 3, "disagree": 0}, "on_each_pair's_order": {"agree": 3, "disagree": 0}, "mean_difference": 0.0133, "mean_absolute_difference_as_percent_of_the_mean_size": 1.1, "mean_absolute_difference_in_changes_between_members_as_percent_of_their_mean_size": 0.9}, "ωB97M-V against r²SCAN+rVV10": {"on_each_member's_sign": {"agree": 3, "disagree": 0}, "on_each_pair's_order": {"agree": 3, "disagree": 0}, "mean_difference": 0.03, "mean_absolute_difference_as_percent_of_the_mean_size": 2.5, "mean_absolute_difference_in_changes_between_members_as_percent_of_their_mean_size": 6.3}, "RPBE against r²SCAN+rVV10": {"on_each_member's_sign": {"agree": 3, "disagree": 0}, "on_each_pair's_order": {"agree": 2, "disagree": 1}, "mean_difference": 0.29, "mean_absolute_difference_as_percent_of_the_mean_size": 23.7, "mean_absolute_difference_in_changes_between_members_as_percent_of_their_mean_size": 19.8}}}, {"quantity": "the saddle's energy from the gas, in eV", "methods_and_checks": ["A model of a step in thermal atomic layer etching. Materials and reagents are varied systematically, so this pair needn't be a known or workable etch. A star marks what is bound to the surface. Each gas is the one written molecule, though some would condense or form dimers, as those of Al and Ga do strongly. Plane-wave PAW DFT on slabs in the DFT code, with no zero-point terms. A learned potential proposed the structures, r²SCAN+rVV10 converged them, and any other method is a single point on those. This sort missed our check against the temperatures at which chlorosilanes begin to exchange Cl for F on fluoride powders, which tests only an order. Over 14 cases, the path's highest point over the free reagent in r²SCAN+rVV10 put 16 of 22 like pairs (73%) in the measured order, where the mark was 75% and chance gives 50%. No other reagent or sort of surface was tested. Si(CH₃)₄, which doesn't react, lay above SiCl₄ on 5 of the 5 fluorides that have both values, where the mark was 5 of 6. No single step's measured barrier was found. RPBE has no dispersion term, so can put a state that dispersion binds, as it does a large adsorbed molecule, far too high. The methods' agreement is therefore also counted without it. A search with twice the effort and another seed led DFT to a highest saddle or a product over 0.1 eV lower in 8 of 28 repeated cases (by up to 1.19 eV), and to another sort of outcome in 3. On bare oxides alone, it found a lower one in 4 of 7. "], "members": [{"member": "Br", "note": "F* + SiBr₄ → Br* + SiFBr₃. Si goes to a terminal F of the same Hf atom. No path was converged up to one of its minima, so a higher saddle may lie there. The whole face can rebuild to a lower form. Its starting surface lies 0.2 eV above its lowest form. Its own record lists a doubt.", "r²SCAN+rVV10": 0.05, "HSE06-D3(BJ)": -0.03, "rev-vdW-DF2": 0.25, "RPBE": 1.13, "ωB97M-V": 0.03}, {"member": "CH₃", "note": "F* + Si(CH₃)₄ → CH₃* + SiF(CH₃)₃. Si goes to a terminal F of the same Hf atom. The whole face can rebuild to a lower form. Its starting surface lies 0.2 eV above its lowest form. Its own record lists a doubt.", "r²SCAN+rVV10": 1.28, "HSE06-D3(BJ)": 1.33, "rev-vdW-DF2": 1.44, "RPBE": 2.35, "ωB97M-V": 1.24}, {"member": "Cl", "note": "F* + SiCl₄ → Cl* + SiFCl₃. Si goes to a terminal F of the same Hf atom. The whole face can rebuild to a lower form. Its starting surface lies 0.2 eV above its lowest form. Its own record lists a doubt.", "r²SCAN+rVV10": 0.13, "HSE06-D3(BJ)": 0.12, "rev-vdW-DF2": 0.3, "RPBE": 1.06, "ωB97M-V": 0.12}], "agreement": {"margin": 0.03, "all methods but RPBE": {"on_each_member's_sign": {"agree": 2, "disagree": 0, "too_close_to_tell": 1}, "on_each_pair's_order": {"agree": 3, "disagree": 0}}, "all methods": {"on_each_member's_sign": {"agree": 2, "disagree": 0, "too_close_to_tell": 1}, "on_each_pair's_order": {"agree": 2, "disagree": 1}}, "HSE06-D3(BJ) against r²SCAN+rVV10": {"on_each_member's_sign": {"agree": 2, "disagree": 0, "too_close_to_tell": 1}, "on_each_pair's_order": {"agree": 3, "disagree": 0}, "mean_difference": -0.0133, "mean_absolute_difference_as_percent_of_the_mean_size": 9.6, "mean_absolute_difference_in_changes_between_members_as_percent_of_their_mean_size": 10.6}, "rev-vdW-DF2 against r²SCAN+rVV10": {"on_each_member's_sign": {"agree": 3, "disagree": 0}, "on_each_pair's_order": {"agree": 3, "disagree": 0}, "mean_difference": 0.177, "mean_absolute_difference_as_percent_of_the_mean_size": 36.3, "mean_absolute_difference_in_changes_between_members_as_percent_of_their_mean_size": 3.3}, "ωB97M-V against r²SCAN+rVV10": {"on_each_member's_sign": {"agree": 2, "disagree": 0, "too_close_to_tell": 1}, "on_each_pair's_order": {"agree": 3, "disagree": 0}, "mean_difference": -0.0233, "mean_absolute_difference_as_percent_of_the_mean_size": 4.8, "mean_absolute_difference_in_changes_between_members_as_percent_of_their_mean_size": 2.4}, "RPBE against r²SCAN+rVV10": {"on_each_member's_sign": {"agree": 3, "disagree": 0}, "on_each_pair's_order": {"agree": 2, "disagree": 1}, "mean_difference": 1.03, "mean_absolute_difference_as_percent_of_the_mean_size": 211.0, "mean_absolute_difference_in_changes_between_members_as_percent_of_their_mean_size": 12.2}}}, {"quantity": "the adsorption energy, in eV", "methods_and_checks": ["A model of a step in thermal atomic layer etching. Materials and reagents are varied systematically, so this pair needn't be a known or workable etch. A star marks what is bound to the surface. Each gas is the one written molecule, though some would condense or form dimers, as those of Al and Ga do strongly. Plane-wave PAW DFT on slabs in the DFT code, with no zero-point terms. A learned potential proposed the structures, r²SCAN+rVV10 converged them, and any other method is a single point on those. This sort missed our check against the temperatures at which chlorosilanes begin to exchange Cl for F on fluoride powders, which tests only an order. Over 14 cases, the path's highest point over the free reagent in r²SCAN+rVV10 put 16 of 22 like pairs (73%) in the measured order, where the mark was 75% and chance gives 50%. No other reagent or sort of surface was tested. Si(CH₃)₄, which doesn't react, lay above SiCl₄ on 5 of the 5 fluorides that have both values, where the mark was 5 of 6. No single step's measured barrier was found. RPBE has no dispersion term, so can put a state that dispersion binds, as it does a large adsorbed molecule, far too high. The methods' agreement is therefore also counted without it. A search with twice the effort and another seed led DFT to a highest saddle or a product over 0.1 eV lower in 8 of 28 repeated cases (by up to 1.19 eV), and to another sort of outcome in 3. On bare oxides alone, it found a lower one in 4 of 7. "], "members": [{"member": "Br", "note": "F* + SiBr₄ → Br* + SiFBr₃. The whole face can rebuild to a lower form. Its starting surface lies 0.2 eV above its lowest form. Its own record lists a doubt.", "r²SCAN+rVV10": -0.79, "HSE06-D3(BJ)": -0.96, "rev-vdW-DF2": -0.59, "RPBE": 0.37, "ωB97M-V": -0.83}, {"member": "CH₃", "note": "F* + Si(CH₃)₄ → CH₃* + SiF(CH₃)₃. The whole face can rebuild to a lower form. Its starting surface lies 0.2 eV above its lowest form. Its own record lists a doubt.", "r²SCAN+rVV10": -0.67, "HSE06-D3(BJ)": -0.83, "rev-vdW-DF2": -0.52, "RPBE": 0.28, "ωB97M-V": -0.71}, {"member": "Cl", "note": "F* + SiCl₄ → Cl* + SiFCl₃. The whole face can rebuild to a lower form. Its starting surface lies 0.2 eV above its lowest form. Its own record lists a doubt.", "r²SCAN+rVV10": -0.76, "HSE06-D3(BJ)": -0.94, "rev-vdW-DF2": -0.6, "RPBE": 0.33, "ωB97M-V": -0.83}], "agreement": {"margin": 0.03, "all methods but RPBE": {"on_each_member's_sign": {"agree": 3, "disagree": 0}, "on_each_pair's_order": {"agree": 2, "disagree": 0, "too_close_to_tell": 1}}, "all methods": {"on_each_member's_sign": {"agree": 0, "disagree": 3}, "on_each_pair's_order": {"agree": 0, "disagree": 2, "too_close_to_tell": 1}}, "HSE06-D3(BJ) against r²SCAN+rVV10": {"on_each_member's_sign": {"agree": 3, "disagree": 0}, "on_each_pair's_order": {"agree": 2, "disagree": 0, "too_close_to_tell": 1}, "mean_difference": -0.17, "mean_absolute_difference_as_percent_of_the_mean_size": 23.0, "mean_absolute_difference_in_changes_between_members_as_percent_of_their_mean_size": 16.7}, "rev-vdW-DF2 against r²SCAN+rVV10": {"on_each_member's_sign": {"agree": 3, "disagree": 0}, "on_each_pair's_order": {"agree": 2, "disagree": 0, "too_close_to_tell": 1}, "mean_difference": 0.17, "mean_absolute_difference_as_percent_of_the_mean_size": 23.0, "mean_absolute_difference_in_changes_between_members_as_percent_of_their_mean_size": 41.7}, "ωB97M-V against r²SCAN+rVV10": {"on_each_member's_sign": {"agree": 3, "disagree": 0}, "on_each_pair's_order": {"agree": 2, "disagree": 0, "too_close_to_tell": 1}, "mean_difference": -0.05, "mean_absolute_difference_as_percent_of_the_mean_size": 6.8, "mean_absolute_difference_in_changes_between_members_as_percent_of_their_mean_size": 25.0}, "RPBE against r²SCAN+rVV10": {"on_each_member's_sign": {"agree": 0, "disagree": 3}, "on_each_pair's_order": {"agree": 0, "disagree": 2, "too_close_to_tell": 1}, "mean_difference": 1.07, "mean_absolute_difference_as_percent_of_the_mean_size": 144.1, "mean_absolute_difference_in_changes_between_members_as_percent_of_their_mean_size": 175.0}}}, {"quantity": "the reaction energy, in eV", "methods_and_checks": ["A model of a step in thermal atomic layer etching. Materials and reagents are varied systematically, so this pair needn't be a known or workable etch. A star marks what is bound to the surface. Each gas is the one written molecule, though some would condense or form dimers, as those of Al and Ga do strongly. Plane-wave PAW DFT on slabs in the DFT code, with no zero-point terms. A learned potential proposed the structures, r²SCAN+rVV10 converged them, and any other method is a single point on those. This sort missed our check against the temperatures at which chlorosilanes begin to exchange Cl for F on fluoride powders, which tests only an order. Over 14 cases, the path's highest point over the free reagent in r²SCAN+rVV10 put 16 of 22 like pairs (73%) in the measured order, where the mark was 75% and chance gives 50%. No other reagent or sort of surface was tested. Si(CH₃)₄, which doesn't react, lay above SiCl₄ on 5 of the 5 fluorides that have both values, where the mark was 5 of 6. No single step's measured barrier was found. RPBE has no dispersion term, so can put a state that dispersion binds, as it does a large adsorbed molecule, far too high. The methods' agreement is therefore also counted without it. A search with twice the effort and another seed led DFT to a highest saddle or a product over 0.1 eV lower in 8 of 28 repeated cases (by up to 1.19 eV), and to another sort of outcome in 3. On bare oxides alone, it found a lower one in 4 of 7. "], "members": [{"member": "Br", "note": "F* + SiBr₄ → Br* + SiFBr₃. The whole face can rebuild to a lower form. The surfaces before and after are each in the lowest form that was found with the ligand on that atom, and not the path's own. Any moves count from a rebuilt surface, 0.21 eV below the prepared one in r²SCAN+rVV10, in which the Hf atom has 5 F and 1 O as neighbours. An O and an F beside that atom have traded sites. Its own record lists a doubt.", "r²SCAN+rVV10": -0.38, "rev-vdW-DF2": -0.32, "RPBE": -0.2, "HSE06-D3(BJ)": -0.46, "ωB97M-V": -0.39}, {"member": "CH₃", "note": "F* + Si(CH₃)₄ → CH₃* + SiF(CH₃)₃. The whole face can rebuild to a lower form. The surfaces before and after are each in the lowest form that was found with the ligand on that atom, and not the path's own. Any moves count from a rebuilt surface, 0.21 eV below the prepared one in r²SCAN+rVV10, in which the Hf atom has 5 F and 1 O as neighbours. An O and an F beside that atom have traded sites. Its own record lists a doubt.", "r²SCAN+rVV10": 0.69, "rev-vdW-DF2": 0.73, "RPBE": 0.79, "HSE06-D3(BJ)": 0.69, "ωB97M-V": 0.66}, {"member": "Cl", "note": "F* + SiCl₄ → Cl* + SiFCl₃. The whole face can rebuild to a lower form. The surfaces before and after are each in the lowest form that was found with the ligand on that atom, and not the path's own. Any moves count from a rebuilt surface, 0.21 eV below the prepared one in r²SCAN+rVV10, in which the Hf atom has 5 F and 1 O as neighbours. An O and an F beside that atom have traded sites. Its own record lists a doubt.", "r²SCAN+rVV10": -0.34, "rev-vdW-DF2": -0.3, "RPBE": -0.19, "HSE06-D3(BJ)": -0.4, "ωB97M-V": -0.34}], "agreement": {"margin": 0.03, "all methods but RPBE": {"on_each_member's_sign": {"agree": 3, "disagree": 0}, "on_each_pair's_order": {"agree": 2, "disagree": 0, "too_close_to_tell": 1}}, "all methods": {"on_each_member's_sign": {"agree": 3, "disagree": 0}, "on_each_pair's_order": {"agree": 2, "disagree": 0, "too_close_to_tell": 1}}, "rev-vdW-DF2 against r²SCAN+rVV10": {"on_each_member's_sign": {"agree": 3, "disagree": 0}, "on_each_pair's_order": {"agree": 2, "disagree": 0, "too_close_to_tell": 1}, "mean_difference": 0.0467, "mean_absolute_difference_as_percent_of_the_mean_size": 9.9, "mean_absolute_difference_in_changes_between_members_as_percent_of_their_mean_size": 1.9}, "HSE06-D3(BJ) against r²SCAN+rVV10": {"on_each_member's_sign": {"agree": 3, "disagree": 0}, "on_each_pair's_order": {"agree": 3, "disagree": 0}, "mean_difference": -0.0467, "mean_absolute_difference_as_percent_of_the_mean_size": 9.9, "mean_absolute_difference_in_changes_between_members_as_percent_of_their_mean_size": 7.5}, "ωB97M-V against r²SCAN+rVV10": {"on_each_member's_sign": {"agree": 3, "disagree": 0}, "on_each_pair's_order": {"agree": 3, "disagree": 0}, "mean_difference": -0.0133, "mean_absolute_difference_as_percent_of_the_mean_size": 2.8, "mean_absolute_difference_in_changes_between_members_as_percent_of_their_mean_size": 2.8}, "RPBE against r²SCAN+rVV10": {"on_each_member's_sign": {"agree": 3, "disagree": 0}, "on_each_pair's_order": {"agree": 2, "disagree": 0, "too_close_to_tell": 1}, "mean_difference": 0.143, "mean_absolute_difference_as_percent_of_the_mean_size": 30.5, "mean_absolute_difference_in_changes_between_members_as_percent_of_their_mean_size": 7.5}}}]}